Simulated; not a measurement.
{"formula": "Bi7Ta3O18", "space_group": "P1", "property": "piezoelectric response", "method": {"name": "r²SCAN, from the Berry phases and stresses of strained cells, the Born charges and the vibrations at Γ, at 0 K", "program": "dft", "known_error": "In our tests of r²SCAN on three crystals like wurtzite, d₃₃ was 2 to 20% from the measured one, and a soft crystal's coefficients, or those whose electrons' and atoms' parts largely cancel, can be much further off."}, "notes": ["The coefficients are the independent ones of one domain, in Voigt's notation, with x along a and y in the plane of a and b. e is for a held strain, and d for a free crystal. Both change sign in the inverted crystal.", "The values leave out spin–orbit coupling.", "The remaining notes are on the crystal's structure and ground state.", "With spin–orbit coupling a gap in r²SCAN is usually too narrow, so it needn't be nearer the real one than the gap without."], "caution": "Some of these results are doubtful; see the notes after them.", "structure": {"cell": {"a": 6.655, "b": 7.613, "c": 16.687, "alpha": 103.15, "beta": 94.23, "gamma": 90.06}, "sites": [["Bi", "1a", 0, 0, 0], ["Bi", "1a", 0.0025, 0.4811, 0.9764], ["Bi", "1a", 0.132, 0.0336, 0.5845], ["Bi", "1a", 0.1297, 0.5413, 0.6197], ["Bi", "1a", 0.2998, 0.9045, 0.7992], ["Bi", "1a", 0.3573, 0.3889, 0.7959], ["Bi", "1a", 0.4681, 0.7556, 0.016], ["Bi", "1a", 0.4751, 0.2534, 0.0173], ["Bi", "1a", 0.6162, 0.8046, 0.616], ["Bi", "1a", 0.6292, 0.2927, 0.5884], ["Bi", "1a", 0.669, 0.0984, 0.2009], ["Bi", "1a", 0.7206, 0.5939, 0.1897], ["Bi", "1a", 0.9013, 0.7033, 0.4116], ["Bi", "1a", 0.9587, 0.2159, 0.4048], ["Ta", "1a", 0.1915, 0.8427, 0.188], ["Ta", "1a", 0.1952, 0.341, 0.1902], ["Ta", "1a", 0.418, 0.4611, 0.4167], ["Ta", "1a", 0.4237, 0.9566, 0.4119], ["Ta", "1a", 0.828, 0.6462, 0.7936], ["Ta", "1a", 0.8334, 0.1417, 0.7908], ["O", "1a", 0.1228, 0.579, 0.7598], ["O", "1a", 0.1276, 0.1781, 0.7781], ["O", "1a", 0.1179, 0.505, 0.434], ["O", "1a", 0.1239, 0.9272, 0.4443], ["O", "1a", 0.1348, 0.5978, 0.2007], ["O", "1a", 0.1625, 0.3143, 0.0606], ["O", "1a", 0.1655, 0.739, 0.0616], ["O", "1a", 0.2421, 0.0777, 0.1605], ["O", "1a", 0.2882, 0.8222, 0.6656], ["O", "1a", 0.303, 0.9275, 0.2993], ["O", "1a", 0.3086, 0.9812, 0.9652], ["O", "1a", 0.3179, 0.3677, 0.2978], ["O", "1a", 0.316, 0.4717, 0.9347], ["O", "1a", 0.333, 0.3243, 0.6473], ["O", "1a", 0.3575, 0.2192, 0.4375], ["O", "1a", 0.4568, 0.9779, 0.5372], ["O", "1a", 0.4601, 0.563, 0.5369], ["O", "1a", 0.4711, 0.6983, 0.3952], ["O", "1a", 0.4912, 0.3664, 0.156], ["O", "1a", 0.4913, 0.7872, 0.1577], ["O", "1a", 0.5472, 0.1005, 0.8026], ["O", "1a", 0.553, 0.7032, 0.8035], ["O", "1a", 0.6449, 0.0378, 0.0725], ["O", "1a", 0.6947, 0.0068, 0.4012], ["O", "1a", 0.6992, 0.4034, 0.4058], ["O", "1a", 0.7378, 0.5294, 0.0644], ["O", "1a", 0.7766, 0.5397, 0.6687], ["O", "1a", 0.7744, 0.1382, 0.6723], ["O", "1a", 0.798, 0.41, 0.8208], ["O", "1a", 0.8812, 0.7813, 0.5385], ["O", "1a", 0.8872, 0.8817, 0.764], ["O", "1a", 0.9038, 0.1604, 0.912], ["O", "1a", 0.9113, 0.8939, 0.197], ["O", "1a", 0.9153, 0.2987, 0.2016], ["O", "1a", 0.9311, 0.7474, 0.9066], ["O", "1a", 0.9693, 0.2572, 0.533]], "relaxed_in": "r²SCAN", "starting_structure": "a measured one from the Crystallography Open Database"}, "values": {"largest_longitudinal_e_C_per_m2": 0.87, "largest_longitudinal_d_pC_per_N": 11.7, "largest_shear_d_pC_per_N": 26.4, "size_of_hydrostatic_d_pC_per_N": null, "largest_longitudinal_g_mV_m_per_N": 19.4, "largest_thickness_coupling_k2_percent": 0.4, "largest_shear_thickness_coupling_k2_percent": null, "largest_clamped_film_e31f_C_per_m2": 1.46, "largest_harvesting_figure_GPa": 2.8, "e_C_per_m2": {"e11": 0.13, "e12": -0.15, "e13": 0.53, "e14": -0.12, "e15": 0.55, "e16": 0.82, "e21": 0.55, "e22": -0.55, "e23": -0.33, "e24": 0.28, "e25": -0.27, "e26": -0.03, "e31": -0.38, "e32": -0.54, "e33": 0.22, "e34": -0.02, "e35": 0.09, "e36": 0.33}, "d_pC_per_N": {"d11": -0.3, "d12": -2.0, "d13": 0.7, "d14": -7.5, "d15": 18.8, "d16": 13.9, "d21": 5.1, "d22": -2.6, "d23": -1.4, "d24": 7.3, "d25": -8.9, "d26": -1.8, "d31": -2.1, "d32": -2.2, "d33": 2.6, "d34": -2.4, "d35": 2.7, "d36": 5.5}}, "ground_state": {"method": "r²SCAN", "program": "dft", "energy_above_hull_meV_per_atom": 3, "magnetic_order": "none"}, "notes_on_the_results": {"notes": ["Elastic constants, with the atoms free and no field: C₁₁ = 179, C₁₂ = 68.4, C₁₃ = 41.1, C₂₂ = 261, C₂₃ = 45.8, C₃₃ = 128, C₄₄ = 44.1, C₅₅ = 30.4 and C₆₆ = 63.6 GPa, among others.", "The longitudinal e is largest in size along (x, y, z) = (0.85, 0.42, 0.32), at +0.87 C/m². Of that, 0.00 comes from the electrons with the atoms held, and +0.87 from the atoms' shifts, to which the vibration at 106 cm⁻¹ (51% Bi, 39% O and 10% Ta, by kinetic energy) gives +0.63.", "A plate's most nearly longitudinal thickness vibration has a coupling k² of up to 0.4%, with the plate's normal along (x, y, z) = (0.88, 0.38, 0.29). Along it, the static permittivity with the cell held is 100, and the stiffness against stretching is 196 GPa. A shear thickness vibration's k² is too unsure to count as a result, since a small error in the forces would change it by more than a quarter.", "In a film that its substrate holds in the plane, the transverse coefficient e₃₁,f, which is the charge on its faces for a stretch in the plane, is up to 1.46 C/m² in size, with the film's normal along (x, y, z) = (0.77, 0.33, 0.54). With that normal, e₃₁,f is −1.46 C/m² for a stretch along (x, y, z) = (−0.49, 0.86, 0.17), against −0.07 for one across that. Of the −1.46, +0.03 comes from the electrons with the atoms held, and −1.49 from the atoms' shifts. The harvesting figure e₃₁,f²/ε is up to 2.8 GPa, with the normal along (x, y, z) = (0.45, 0.20, 0.87), where e₃₁,f is 1.32 C/m² in size and the film's relative permittivity is 71.0.", "In size, the largest longitudinal d is 11.7 pC/N, along (x, y, z) = (−0.78, 0.49, 0.38). The largest voltage coefficient g of a plate with electrodes on its faces, which is d over the free crystal's permittivity, both along its normal, is 19.4 mV m/N, along (x, y, z) = (−0.71, 0.39, 0.59). The largest shear coefficient of any cut is 26.4 pC/N in size, with the field along (x, y, z) = (0.92, −0.35, 0.18), and the shear in a plane that contains the field. The hydrostatic coefficient is too unsure to count as a result, since a small error in the forces would change it by more than a quarter.", "Those oversensitive figures came out as follows: the shear k² 2.5% and the hydrostatic coefficient 2.6 pC/N.", "The remaining notes are on the crystal's structure and ground state.", "The ground state's band edges weren't searched for again with spin–orbit coupling, so its gap with that may be too wide.", "Without spin–orbit coupling, a wide gap in r²SCAN of an oxide of Bi is typically within about 10% of the measured edge of absorption."]}, "run_times": {"this_property": ["r²SCAN DFPT Γ-point phonons, permittivity and Born charges with their ground state (56 atoms, 12 k-points, further k-points of its own for the field's response): 12 min on 16 vCPUs (AMD EPYC).", "r²SCAN single point with Berry-phase polarisation, 13 runs (56 atoms, 32 k-points): 48 s to 2.6 min each on 16 vCPUs, summing to 22 min.", "Together these used 9.0 vCPU-hours."]}}